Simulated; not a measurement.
{"formula": "FeSn3", "space_group": "I4_1/acd", "property": "orbital make-up of the electronic states", "method": {"name": "r²SCAN, with Löwdin's projections of the states", "program": "our DFT code", "known_error": "In our tests on 61 crystals, our DFT code and VASP agreed within 0.05 eV on a centre and 1 point on a share nine times in ten, but another choice of orbitals often changes a share by 10 to 60% of itself, and typically moves a centre by 0.1 eV, or by 0.3 for an early metal's d and 0.7 for a metal's p."}, "notes": ["Our DFT code projects the states on free atoms' orbitals, made orthogonal by Löwdin's method, and our own script averages over energy, so counts and shares are approximate.", "A shell's centre is the mean energy of the middle 80% of its filled states, over all its element's atoms, and its marks are the means around their 10% and 90% points. Its count includes its share of the bonds, so a formally empty shell has one too.", "Energies are from the Fermi level, and states are counted down to −12 eV, or −17 for Sn 5s and Sn 5p. A shell may have gaps between its marks, so its centre is a mean and needn't be a level. Weight in a distant band can pull a mark far out, and the centre too.", "Densities of states are of both spins, and are converged to about 5%, except beside narrow peaks and in dips. Those at the Fermi level are averaged over about 0.1 eV, so beside a steep edge they take in its tail.", "The rest of the states lies in shells that aren't named, such as most elements' outer s, or in no orbital, as between the atoms. Most metals' empty p shells aren't projected on, so their neighbours' counts and shares take in part of that weight.", "These states are calculated without spin–orbit coupling, which would split Sn 5p.", "The remaining notes are on the crystal's structure and ground state.", "r²SCAN puts the magnetic metals Cr, Fe and Co too low in energy beside many of their compounds, so one that has been made can seem unstable, most of all where that element is among its competing phases. r²SCAN puts grey tin, the reference for Sn, about 0.1 eV per atom too far below white tin, the metal (against the real difference in Mehl et al., arXiv:2010.07168). So a metal's formation energy can be about 0.1 eV too high for each Sn atom, as our fit to measured intermetallics also finds, with a wide scatter. That changes its energy above the hull only where elemental Sn is a competing phase.", "r²SCAN can give a metal moments that are too large, or that the real one lacks, and can choose the wrong order."], "structure": {"origin_choice": 2, "cell": {"a": 6.436, "c": 35.29}, "sites": [["Fe", "16d", 0, 0.25, 0.3389], ["Sn", "16f", 0.1571, 0.4071, 0.125], ["Sn", "32g", 0.2358, 0.0126, 0.0427]], "relaxed_in": "r²SCAN", "starting_structure": "a guess, made by putting other elements into another crystal's structure, and relaxing or resizing it with learned potentials"}, "values": {"filled_shells": {"Fe 3d": {"electrons_per_atom": 6.8, "centre_eV": -2.53, "lower_mark_eV": -4.3, "upper_mark_eV": -0.7}, "Sn 5s": {"electrons_per_atom": 1.5, "centre_eV": -7.28, "lower_mark_eV": -10.2, "upper_mark_eV": -2.5}, "Sn 5p": {"electrons_per_atom": 2.6, "centre_eV": -3.42, "lower_mark_eV": -8.2, "upper_mark_eV": -0.8}}, "states_at_the_fermi_level_per_eV_per_atom": 0.41, "mean_states_per_eV_per_atom_in_ranges_from_the_fermi_level": {"−1.5 to 0 eV": 0.61, "−0.3 to 0 eV": 0.52, "0 to 0.3 eV": 0.4, "0 to 1.5 eV": 0.6}, "shares_at_the_fermi_level_percent": {"Fe 3d": 43, "Sn 5p": 42, "Sn 5s": 10, "the rest": 5}, "states_at_the_fermi_level_per_eV_per_atom_of_its_element": {"Fe 3d": 0.69, "Sn 5s": 0.056, "Sn 5p": 0.23}}, "ground_state": {"method": "r²SCAN", "program": "our DFT code", "energy_above_hull_meV_per_atom": 159, "magnetic_order": "ferromagnetic"}, "notes_on_the_results": {"notes": ["Within 1.5 eV of the Fermi level the density of states, per eV and atom and averaged over about 0.1 eV, is highest (0.76) at +1.45 eV. Within 1.5 eV of the Fermi level it is lowest (0.38) at +0.10 eV."]}, "run_times": {"this_property": ["Our DFT code, r²SCAN single point with density of states (32 atoms, 6×6×6 k-mesh, 11×11×11 k-mesh for the density of states, spin-polarised): 7.2 min on 16 vCPUs (AMD EPYC)."]}}